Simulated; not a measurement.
{"property": "segregation of a dopant, solute or vacancy to a planar fault", "host": "Pt", "host_structure": "fcc", "fault": "coherent twin boundary on (1 1 1)", "guest": "Sc on a site of Pt", "series": ["Guests on sites of Pt at the coherent twin boundary on (1 1 1) in fcc Pt"], "definition": "A segregation energy is that of the cell with the guest at a site, less that with it at the reference, 9.1 Å from the fault's middle. A negative one means that the fault binds the guest.", "method": "r²SCAN, with plane waves and PAW, in a fixed periodic cell of 192 sites, in which the faults lie 18 Å apart and the guest 9.7 Å from its images. The learned potential PET-MAD, which knows no charge, relaxed 15 starts, with the guest or its neighbours pushed off each site. r²SCAN relaxed every atom, from each ideal site, keeping each start's symmetry. The plane waves faded out smoothly about a cutoff of 570 eV, with Gaussian smearing of 0.2 eV, and energies are taken to zero width. It was relaxed on 4×4×1 k-points, and its energy is on 7×7×2. The DFT code's search for lower electronic states ran on each final structure, on the coarser mesh, and included magnetic ones. PBEsol and RPBE repeated the main sites as single points on r²SCAN's structures, at 330 and 330 eV. The structures were scaled by 0.994 for PBEsol and 1.013 for RPBE, which brings the pure host to that functional's own volume. There is no spin–orbit coupling, and no vibration or temperature. Neighbours are listed out to 3.40 Å, or to 1.22 times the nearest one's distance if that is more.", "known_errors": "No segregation energy has been checked directly. The changes that they imply in an intrinsic fault's energy missed their check against four measured alloys of Cu and Ag, with 5 to 10% of solute: all fell, as measured, but the median error was 75% (8 mJ/m²), and the three of Cu fell too far. Wider or longer cells, or denser k-meshes, moved the energies of ten substitutional solutes in nonmagnetic elemental metals by 0.005 eV (5%) on average, and at most by 0.02. Larger cells weren't tried in compounds. A search with three times the starts and no symmetry changed one of 13 cases drawn at random, none of them an interstitial, by over 0.01 eV. That was Ni in TiN, by 0.06, which can leave its site in several directions. A metal's expansion is an estimate, corrected by the finer mesh's stress and a guessed stiffness, and can differ by 0.05 Å from its relaxed structure's.", "segregation_energy_on_the_site_nearest_the_fault's_middle_eV": {"r2SCAN": -0.004, "PBEsol": -0.015, "RPBE": -0.012}, "agreement": "A method is within 0.01 of zero, so the sign is unsure. They span 0.011, or 106% of their mean size.", "lowest_site_near_the_fault": {"height_ang": -2.3, "segregation_energy_eV": {"r2SCAN": -0.084, "PBEsol": -0.087, "RPBE": -0.079}}, "sites": [{"height_ang": 0.0, "segregation_energy_eV": {"r2SCAN": -0.004, "PBEsol": -0.015, "RPBE": -0.012}, "r2SCAN": {"without_the_guest": {"stacking": "hexagonal", "neighbours_ang": "6 Pt at 2.787, 6 Pt at 2.808", "bader_charge_e": -0.01}, "neighbours_ang": "12 Pt at 2.779", "move_off_the_site_ang": 0.0, "bader_charge_e": 1.7, "segregation_on_the_coarser_mesh_eV": -0.008}}, {"height_ang": -2.3, "segregation_energy_eV": {"r2SCAN": -0.084, "PBEsol": -0.087, "RPBE": -0.079}, "r2SCAN": {"without_the_guest": {"stacking": "cubic", "neighbours_ang": "9 Pt at 2.786, 3 Pt at 2.808", "bader_charge_e": 0.0}, "neighbours_ang": "6 Pt at 2.772, 3 Pt at 2.778, 3 Pt at 2.796", "move_off_the_site_ang": 0.05, "bader_charge_e": 1.7, "segregation_on_the_coarser_mesh_eV": -0.08}}, {"height_ang": -4.57, "segregation_energy_eV": {"r2SCAN": -0.038}, "r2SCAN": {"without_the_guest": {"stacking": "cubic", "neighbours_ang": "12 Pt at 2.786", "bader_charge_e": 0.0}, "neighbours_ang": "3 Pt at 2.764, 9 Pt at 2.773", "move_off_the_site_ang": 0.01, "bader_charge_e": 1.7, "segregation_on_the_coarser_mesh_eV": -0.045}}, {"height_ang": -6.85, "segregation_energy_eV": {"r2SCAN": -0.007}, "r2SCAN": {"without_the_guest": {"stacking": "cubic", "neighbours_ang": "12 Pt at 2.787", "bader_charge_e": 0.0}, "neighbours_ang": "12 Pt at 2.771", "move_off_the_site_ang": 0.0, "bader_charge_e": 1.7, "segregation_on_the_coarser_mesh_eV": -0.007}}, {"height_ang": -9.12, "role": "the reference", "stands_at_eV": 0.0, "r2SCAN": {"without_the_guest": {"stacking": "cubic", "neighbours_ang": "12 Pt at 2.787", "bader_charge_e": 0.0}, "neighbours_ang": "12 Pt at 2.771", "move_off_the_site_ang": 0.0, "bader_charge_e": 1.7}}], "change_in_the_fault's_energy_for_each_percent_of_those_sites_mJ_per_m2": {"about": "It's an estimate for dilute guests spread at random, with no segregation. One part sums the energies on the 5 atomic planes of Pt nearest the fault, and is uncertain by about 0.8, from the reference alone. The other is from the fault's own stress, as each per cent changes the lattice by +0.043%, taken as alike along all axes.", "r2SCAN": -5.0, "its_parts": {"from_the_sites": -5.9, "from_the_lattice": 0.8}}, "relaxation_volume_at_the_reference_from_the_cell's_pressure_r2SCAN_ang3": 2.0, "clean_fault_r2SCAN": {"energy_mJ_per_m2": 163, "expansion_along_the_normal_ang": 0.04, "volume_for_each_site_ang3": 15.34}, "perfect_crystal_r2SCAN": {"space_group": "Fm-3m (225)", "unstrained_cell_to_which_the_indices_refer": {"a_ang": 3.942, "b_ang": 3.942, "c_ang": 3.942, "alpha": 90.0, "beta": 90.0, "gamma": 90.0}, "bulk_modulus_at_fixed_shape_and_sites_GPa": 271}, "structures_r2SCAN": {"about": "The atoms are those nearest the guest, in Å from it, with z along the fault's normal.", "cell_ang": [[8.361, -4.827, 0.0], [0.0, 9.655, 0.0], [0.0, 0.0, 36.49]], "at_a_height_of_0.0_ang": ["Sc 0.000 0.000 0.000", "Pt 1.388 2.407 0.000", "Pt 2.778 -0.001 0.000", "Pt -1.390 -2.406 0.000", "Pt 1.390 -2.406 0.000", "Pt -2.778 -0.001 0.000", "Pt -1.388 2.407 0.000", "Pt -1.386 0.800 -2.274", "Pt -1.386 0.800 2.274", "Pt 0.000 -1.600 -2.274", "Pt 0.000 -1.600 2.274", "Pt 1.386 0.800 -2.274", "Pt 1.386 0.800 2.274", "Pt -2.796 -1.614 -2.297", "Pt -2.796 -1.614 2.297", "Pt 2.796 -1.614 -2.297", "Pt 2.796 -1.614 2.297", "Pt 0.000 3.228 -2.297", "Pt 0.000 3.228 2.297", "Pt 4.178 2.412 0.000", "Pt 0.000 -4.824 0.000", "Pt -4.178 2.412 0.000", "Pt -1.392 -0.804 -4.554", "Pt -1.392 -0.804 4.554", "Pt 0.000 1.608 -4.554", "Pt 0.000 1.608 4.554", "Pt 1.392 -0.804 -4.554", "Pt 1.392 -0.804 4.554", "Pt 4.172 0.798 -2.304", "Pt 4.172 0.798 2.304"], "at_the_reference": ["Sc 0.000 0.000 0.000", "Pt 1.386 0.800 -2.262", "Pt -1.386 -0.800 2.262", "Pt 1.386 -0.800 2.262", "Pt 0.000 -1.600 -2.262", "Pt 0.000 1.600 2.262", "Pt -1.386 0.800 -2.262", "Pt 1.386 2.400 0.000", "Pt 2.772 0.000 0.000", "Pt -1.386 -2.400 0.000", "Pt 1.386 -2.400 0.000", "Pt -2.772 0.000 0.000", "Pt -1.386 2.400 0.000", "Pt 2.797 1.615 2.275", "Pt -2.797 -1.615 -2.275", "Pt 0.000 -3.230 2.275", "Pt 2.797 -1.615 -2.275", "Pt -2.797 1.615 2.275", "Pt 0.000 3.230 -2.275", "Pt 1.393 0.804 4.538", "Pt -1.393 -0.804 -4.538", "Pt 0.000 -1.609 4.538", "Pt 1.393 -0.804 -4.538", "Pt -1.393 0.804 4.538", "Pt 0.000 1.609 -4.538", "Pt -4.170 -0.796 2.275", "Pt 2.775 3.214 -2.275", "Pt -2.775 -3.214 2.275", "Pt 4.170 0.796 -2.275", "Pt -1.396 -4.010 -2.275"]}, "run_times": ["r²SCAN relaxation of the perfect crystal, in the DFT code (1 atoms): 16 s on 8 vCPUs (AMD EPYC).", "r²SCAN relaxation of a fault, with single points of it and of the perfect crystal, in the DFT code, in which at least one calculation stopped for want of memory (16 atoms): 1,510 s on 16 vCPUs (Intel Xeon).", "a search of a guest's sites and forms on the learned potential PET-MAD (192 atoms): 89 s on 16 vCPUs (AMD EPYC).", "r²SCAN runs of the wide cell without a guest, in the DFT code (192 atoms): 212 s on 16 vCPUs (Intel Xeon).", "r²SCAN runs of the wide cell without a guest, in the DFT code (192 atoms): 38 s on one H100.", "r²SCAN relaxation and single point of a guest at one site, in the DFT code, 5 runs (192 atoms): 91 to 129 s each on one H100.", "PBEsol search for the perfect crystal's volume, in the DFT code (1 atoms): 5 s on 8 vCPUs (AMD EPYC).", "PBEsol single points on r²SCAN's structures, in the DFT code, 3 runs (192 atoms): 705 to 954 s each on 16 vCPUs (AMD EPYC, Intel Xeon, Intel Xeon 6975P-C).", "RPBE search for the perfect crystal's volume, in the DFT code (1 atoms): 5 s on 8 vCPUs (AMD EPYC).", "RPBE single points on r²SCAN's structures, in the DFT code, 3 runs (192 atoms): 1,177 to 1,839 s each on 16 vCPUs (Intel Xeon, Intel Xeon Platinum 8259CL)."]}